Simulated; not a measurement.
{"formula": "LaGa2Al3", "space_group": "C2/m", "property": "plasma frequency and Fermi velocity", "method": {"name": "r²SCAN", "program": "The DFT code and BoltzTraP2 26.3.1", "known_error": "In our tests on 28 metals, its plasma frequencies missed the measured ones by 13% in the median and were mostly too high, most of all in the magnets Fe and FeSn, at 1.7 and 2.6 times the measured."}, "notes": ["BoltzTraP2 interpolated the bands from 5707 irreducible k-points. The sums over the Fermi surface are at 300 K, without spin–orbit coupling. The plasma frequency is Drude's, unscreened. All electrons are taken to have one mean free path λ, which isn't calculated. Correlations that make electrons heavier are left out."], "values": {"plasma_frequency_eV": 4.59, "rms_fermi_velocity_1e5_m_per_s": 6.71, "resistivity_times_mean_free_path_1e-16_ohm_m2": 16.9, "lowest_plasma_frequency_eV": 2.59, "highest_plasma_frequency_eV": 5.33, "resistivity_times_mean_free_path_along_best_axis_1e-16_ohm_m2": 12.8, "resistivity_times_mean_free_path_along_worst_axis_1e-16_ohm_m2": 43.2}, "structure": {"cell": {"a": 16, "b": 4.281, "c": 8.068, "beta": 119.4}, "sites": [["La", "4i", 0.152, 0, 0.0666], ["Ga", "4i", 0.1903, 0, 0.6973], ["Ga", "4i", 0.4789, 0, 0.8336], ["Al", "4i", 0.0383, 0, 0.3684], ["Al", "4i", 0.3095, 0, 0.5433], ["Al", "4i", 0.4133, 0, 0.3282]], "relaxed_in": "r²SCAN", "starting_structure": "a calculated one from the Alexandria database"}, "ground_state": {"method": "r²SCAN", "program": "dft", "energy_above_hull_meV_per_atom": 78, "magnetic_order": "none"}, "notes_on_the_results": {"notes": ["The plasma frequency is 5.33 eV along b, 5.31 at 20° from a and 2.59 at 20° from the normal to the ab plane, with a root mean square of 4.59. On their own k-mesh, these sums have 0.36 states per eV and atom at the Fermi level.", "The resistivity times λ is 12.8 × 10⁻¹⁶ Ω m² along b, 13.2 at 3° from [10−1] and 43.2 at 22° from the normal to the ab plane, with a harmonic mean of 16.9."]}, "run_times": {"this_property": ["r²SCAN single point with band energies, 11 runs (12 atoms, 200 k-points): from 12 s (bands at 95 k-points) to 59 s (bands at 1,902 k-points) on 16 vCPUs (AMD EPYC), summing to 5.5 min.", "BoltzTraP2, band interpolation and Boltzmann transport, 4 runs (12 atoms, 6 bands): from 4 s (95 irreducible k-points) to 23 s (1,986 irreducible k-points) on 4 vCPUs (AMD EPYC), summing to 40 s.", "BoltzTraP2, band interpolation and Boltzmann transport (12 atoms, 6 bands, 5,707 irreducible k-points): 71 s on 32 vCPUs (AMD EPYC).", "Together these used 2.1 vCPU-hours."]}}